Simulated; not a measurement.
{"formula": "V2CrPd", "space_group": "P4/mmm", "property": "magnetic ground state among collinear orders", "method": {"name": "r²SCAN", "program": "dft", "known_error": "On metals of V to Ni other than oxides and halides in our tests, it told rightly whether a magnet has a net moment or is an antiferromagnet in 82 of 96, made strong magnets' net moments 14% too large on average, and gave moments to 13 of 22 that have no magnetic order. Its competing phases and elements may have used any of our builds. Put on one zero, their energies agreed within 0.13 meV per atom in nine of ten, but about one magnetic run in fifty ended in another state."}, "notes": ["The moments are spins alone, and a site's is that within a sphere whose radius is about 0.4 of its atom's shortest bond.", "The polarisation is averaged over about 0.1 eV.", "Moments that are too large can reverse the polarisation's sign, as they do in iron.", "r²SCAN puts the magnetic metals Cr, Fe and Co too low in energy beside many of their compounds, so one that has been made can seem unstable, most of all where that element is among its competing phases.", "In our tests r²SCAN made most magnetic metals' net moments too large, a few by over half. A weak moment can be several times too large, and even a large one may not be real.", "r²SCAN's large moments on V made several metals' volumes over 5% too large in our tests."], "caution": "Some of these results are doubtful; see the notes after them.", "structure": {"cell": {"a": 3.009, "c": 6.059}, "sites": [["V", "2g", 0, 0, 0.229], ["Cr", "1c", 0.5, 0.5, 0], ["Pd", "1d", 0.5, 0.5, 0.5]], "relaxed_in": "r²SCAN", "starting_structure": "a calculated one from the Alexandria database"}, "values": {"magnetic_order": "ferrimagnetic", "kind_of_order_is_decided_in_this_method": true, "net_moment_μB_per_formula_unit": 1.89, "magnetisation_T": 0.4, "site_moments_μB": {"V": 1.5, "Cr": -1.66, "Pd": 0.15}, "spin_polarisation_at_fermi_level_percent": 72, "list_of_orders": [{"order": "the ground state's order (spins opposed in all of the Cr–V pairs at 2.54 Å, none of the V–V pairs at 2.77 Å, none at 3.01 Å and none at 3.28 Å)", "energy_meV_per_magnetic_atom": 0}, {"order": "spins opposed in all of the Cr–V pairs at 2.54 Å, none of the V–V pairs at 2.77 Å, none at 3.01 Å and all at 3.28 Å", "energy_meV_per_magnetic_atom": 51}, {"order": "spins opposed in all of the V–V pairs at 2.77 Å, all at 3.01 Å and none at 3.28 Å (0.9 μB on V and no moment on Cr)", "energy_meV_per_magnetic_atom": 71}]}, "ground_state": {"method": "r²SCAN", "program": "dft", "energy_above_hull_meV_per_atom": 76}, "notes_on_the_results": {"notes": ["By their coarse meshes of k-points, the list's energies can be several meV off.", "Spins are opposed in all of the Cr–V pairs at 2.54 Å and in none of the V–V pairs at 2.77 Å.", "This is the lowest state found from 19 collinear starts. The list's distances and energies, per V or Cr atom, are from rougher runs with fewer k-points, on the structure relaxed from parallel spins. Some spins of a parallel start turned over by themselves, so there is no relaxed parallel state to compare with. The list leaves out further states, from +80 up."]}}